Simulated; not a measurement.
{"formula": "BaSb2B2O7", "space_group": "R32", "property": "dielectric response", "method": {"name": "r²SCAN perturbation theory, at 0 K", "program": "dft", "known_error": "In our tests against measurements, in r²SCAN, electronic permittivities of main-group and closed-shell compounds were typically 4% too high (65 crystals), and static ones under 20 were 4% off (85, mostly measured at room temperature)."}, "notes": ["The indices and the reflectance, at normal incidence, hold well below the gap and above the vibrations, and the polarisability is by Clausius and Mossotti's relation. A single permittivity is a mean over directions, and the single index and the reflectance follow from the mean electronic permittivity. The principal indices are listed lowest first, and the birefringence is their spread.", "Tensors have x along a and y in the plane of a and b, and a Born tensor is that of the atom at its site's listed position, with a row for each direction of the field. An element's sites are numbered in the structure's order.", "The listed frequencies are harmonic, at Γ and transverse, with each degenerate set given once. Stability away from Γ wasn't calculated.", "The static permittivity is for a cell that keeps its shape, so it leaves out any part from a piezoelectric strain.", "The values leave out spin–orbit coupling.", "The remaining notes are on the crystal's structure and ground state.", "The gap in r²SCAN is typically 20 to 30% too narrow, by our tests."], "values": {"static_permittivity": 13.4, "electronic_permittivity": 3.96, "ionic_permittivity": 9.48, "refractive_index": 1.99, "principal_refractive_indices": [1.813, 2.072, 2.072], "birefringence": 0.259, "reflectance_below_the_gap": 0.11, "electronic_polarisability_Å3_per_formula_unit": 19.6, "static_permittivity_tensor": [[14.1, 0, 0], [0, 14.1, 0], [0, 0, 12.1]], "electronic_permittivity_tensor": [[4.29, 0, 0], [0, 4.29, 0], [0, 0, 3.29]], "born_charges_e": [{"site": "Ba", "mean": 2.87, "tensor": [[2.62, 0, 0], [0, 2.62, 0], [0, 0, 3.36]]}, {"site": "Sb", "mean": 2.85, "tensor": [[3.14, 0, 0], [0, 3.14, 0], [0, 0, 2.27]]}, {"site": "B", "mean": 2.75, "tensor": [[3.2, -0.26, 0], [0.26, 3.2, 0], [0, 0, 1.86]]}, {"site": "O1", "mean": -2.19, "tensor": [[-2.04, 0, 0], [0, -2.04, 0], [0, 0, -2.49]]}, {"site": "O2", "mean": -1.98, "tensor": [[-2.64, -0.65, 0.3], [-0.75, -1.78, 0.39], [-0.06, 0.22, -1.52]]}], "infrared_active_frequencies_cm-1": [68, 76, 84, 105, 167, 292, 325, 329, 498, 517, 648, 653, 743, 842, 862, 870, 1008], "permittivity_that_each_adds": [2.37, 0.58, 0.04, 3.94, 0.11, 0.48, 0.1, 0.23, 0.24, 0.1, 0.12, 0.02, 0.14, 0.92, 0.03, 0.0, 0.07], "other_optical_frequencies_cm-1": [145, 164, 496, 857, 984], "highest_polar_longitudinal_frequency_cm-1": 1048}, "structure": {"cell": {"a": 5.102, "c": 22.035}, "sites": [["Ba", "3a", 0, 0, 0], ["Sb", "6c", 0, 0, 0.209], ["B", "6c", 0, 0, 0.4337], ["O", "3b", 0, 0, 0.5], ["O", "18f", 0.0282, 0.5672, 0.0749]], "relaxed_in": "r²SCAN", "starting_structure": "a calculated one, made by putting other elements into a structure from the Materials Project or the Crystallography Open Database and relaxing it with the learned potential PET-OMat"}, "ground_state": {"method": "r²SCAN", "program": "dft", "energy_above_hull_meV_per_atom": 8, "magnetic_order": "none"}, "notes_on_the_results": {"notes": ["Of the 9.48 that the ions add to the mean permittivity, 3.94 comes from the vibration at 105 cm⁻¹ (kinetic energy 81% O), 2.37 from that at 68 cm⁻¹ (51% O and 43% Ba) and 0.92 from that at 842 cm⁻¹ (81% B and 19% O). The polar vibrations' mean frequency, weighted by what each adds and taken over inverse squares, is 98 cm⁻¹.", "The lowest optical vibration's kinetic energy is 51% O and 43% Ba, and the highest one's 80% O and 20% B."]}, "run_times": {"this_property": ["r²SCAN DFPT Γ-point phonons, permittivity and Born charges with their ground state (12 atoms, 64 k-points, further k-points of its own for the field's response): 96 s on 4 vCPUs (Intel Xeon Platinum 8175M).", "r²SCAN DFPT Γ-point phonons with their ground state (12 atoms, 196 k-points): 26 s on 16 vCPUs (Intel Xeon).", "Together these used 13 vCPU-minutes."]}}